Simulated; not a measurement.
{"formula": "CrHBr4", "space_group": "C2/c", "property": "relaxed structure and formation energy", "method": {"name": "r²SCAN+U+rVV10 (U = 1 eV on Cr)", "program": "dft", "known_error": "On oxides and halides with a U in our tests, it missed measured formation enthalpies by 0.03 eV per atom and volumes by 2% on average. Its competing phases and elements may have used any of our builds. Put on one zero, their energies agreed within 0.13 meV per atom in nine of ten, but about one magnetic run in fifty ended in another state."}, "notes": ["A learned potential took the relaxation's first steps, and DFT finished it. No distortion of lower symmetry was looked for, except any that an order of spins or orbitals brings, so the crystal may be unstable against one.", "The hull is built from a list of measured and predicted phases of these elements, in the same method. Most of those were relaxed by a learned potential and then loosely by DFT, which in a few left the potential's cell as it was.", "The energies of the metals with a U, and of O₂, F₂ and Cl₂, each have a shift that is fitted to measured formation enthalpies.", "A label such as Br1 counts that element's sites, in the structure's order.", "The formation energy is relative to Cr's fitted energy, H₂ molecules and solid Br₂.", "Our list of phases has no other structure of this formula, so none was compared.", "In our tests on five chlorides and bromides, the gap in r²SCAN with a U was up to 1.5 eV too narrow.", "r²SCAN+U+rVV10 can choose the wrong magnetic order, or give one to a crystal that really has none."], "caution": "Some of these results are doubtful; see the notes after them.", "values": {"formation_energy_eV_per_atom": -0.692, "energy_above_hull_meV_per_atom": 59, "band_gap_eV": 2.01, "gap_is_direct": false, "least_direct_gap_eV": 2.09, "density_g_per_cm3": 3.68, "volume_Å3_per_atom": 28.03, "magnetic_order": "ferromagnetic", "kind_of_order_is_decided_in_this_method": false, "net_moment_μB_per_formula_unit": 3.0, "dimensions_of_bonding": 2, "is_polar": false, "nearest_neighbours_Å": {"H–Br": 1.7, "Cr–Br": 2.5}, "neighbours": {"Cr": "6 Br (2 at 2.50, 2 at 2.52 and 2 at 2.53 Å) [CrBr₆ octahedron, angles 86 to 93°]", "H": "2 Br at 1.70 Å (171° apart)", "Br1": "2 Cr at 2.50 and 2.52 Å (94° apart)", "Br2": "1 H at 1.70 Å and 1 Cr at 2.53 Å"}, "shortest_distances_of_other_pairs_Å": {"Cr–Cr": 3.67}, "lowest_mixture_of_other_formulas": [{"formula": "CrBr3", "space_group": "R-3", "share_of_atoms": 0.667, "formation_energy_eV_per_atom": -0.996, "structure_is_from": "the Materials Project"}, {"formula": "HBr", "space_group": "Cmc2_1", "share_of_atoms": 0.333, "formation_energy_eV_per_atom": -0.264, "structure_is_from": "the Materials Project"}], "energy_above_that_mixture_meV_per_atom": 59}, "structure": {"cell": {"a": 5.967, "b": 17.677, "c": 6.39, "beta": 93.62}, "sites": [["Cr", "4e", 0, 0.0508, 0.25], ["H", "4e", 0, 0.6457, 0.25], ["Br", "8f", 0.2337, 0.0498, 0.5886], ["Br", "8f", 0.2471, 0.1529, 0.1117]], "relaxed_in": "r²SCAN+U+rVV10 (U = 1 eV on Cr)", "before_relaxation": {"source": "a calculated one from the Alexandria database", "space_group": "C2/c", "cell": {"a": 6.147, "b": 18.323, "c": 6.484, "beta": 94.77}, "sites": [["Cr", "4e", 0, 0.0498, 0.25], ["H", "4e", 0, 0.6409, 0.25], ["Br", "8f", 0.225, 0.0474, 0.5907], ["Br", "8f", 0.2442, 0.1493, 0.123]]}}, "notes_on_the_results": {"notes": ["Through its 6 Br, Cr shares edges with 2 Cr.", "The strongest bonds, judged by their lengths, form layers, and the shortest contact between those is Br–Br at 3.72 Å.", "The magnetic order is undecided, since the lowest states are too close to rank with confidence.", "The gap depends on the order: in r²SCAN+U+rVV10 and on the same k-points, another state, with opposed spins and no net moment, has a gap that is 0.22 eV wider.", "Occupations of the d shells' natural orbitals, out of 1 for each spin, with U = 1 eV on Cr: Cr, majority 0.99 × 3, 0.43 × 2 and minority 0.26, 0.25, 0.08, 0.07 × 2.", "The band gap is indirect, from a point near k = (0.03, 0.08, −0.46) to the zone-boundary point k = (0, 1, 0). Both edges of the gap belong to the majority spin. The least direct gap within one spin lies at a point near k = (0, 0.33, 0). Here k is in the reciprocal axes of the conventional cell."]}, "run_times": {"relaxation_and_ground_state": ["The learned potential PET-OMat, first guess at the structure, which DFT may not use (12 atoms): 8 s on 4 vCPUs (Intel Xeon).", "r²SCAN+U+rVV10 single point, 6 runs (12 atoms): from 7 s (24 k-points, light settings) to 14 s (36 k-points, spin-polarised) on 4 vCPUs (AMD EPYC), summing to 58 s.", "r²SCAN+U+rVV10 single point, 10 runs (spin-polarised, light settings): from 7 s (24 atoms, 12 k-points) to 23 s (48 atoms, 12 k-points) on 16 vCPUs (Intel Xeon), summing to 2.1 min.", "r²SCAN+U+rVV10 relaxation, 5 runs (spin-polarised): from 10 s (12 atoms, 36 k-points, 2 steps) to 33 s (24 atoms, 72 k-points, 2 steps) on 16 vCPUs (Intel Xeon), summing to 90 s.", "r²SCAN+U+rVV10 single point with band energies, 3 runs (12 atoms, 144 k-points, spin-polarised): from 10 s (bands at 10 k-points) to 26 s (bands at 66 k-points) on 16 vCPUs (Intel Xeon), summing to 48 s.", "Together these used 76 vCPU-minutes."]}}